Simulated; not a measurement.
{"material": "amorphous Hf₅₂La₃₉Mg₉ oxynitride with 35% N", "family": "amorphous high-κ oxides", "design": {"base": "Hf", "second": "Mg", "second_percent": 9, "third": "La", "third_percent": 39, "fourth": null, "fourth_percent": 0, "nitrogen": 35}, "nominal_atomic_percent": {"Hf": 21.14, "La": 15.86, "Mg": 3.66, "N": 20.77, "O": 38.57}, "method": "The learned potential PET-MAD-S 1.6 cooled 6 melts of about 100 atoms (starting temperature 4500 K) at 98 to 99 K/ps, with its pressure corrected to DFT's, to 45% of their starting temperature, and then to 300 K in a few ps. r²SCAN+rVV10 then relaxed each glass's atoms and volume at 0 K. Springs kept the hot anions from pairing. So fast a quench leaves more disorder than a real glass has, and the composition may really crystallise or unmix. VASP then calculated the cells in r²SCAN+rVV10 at one k-point, without spin. A cell counts as relaxed if no force is over 0.15 eV/Å. A learned potential proposes how the ions follow a strain or a field, and directions in which it slides are pinned. That can leave one cell's modulus a fifth too high. The moduli are Voigt's averages, an upper bound. Neighbours are counted within 1.32 times the cation's usual distance to its three nearest anions, and their means are over the cations. The mean bond length averages each kind of bond's median. The formation energy is from the elements' crystals and molecules, whose runs had their own cutoff and k-meshes, with no correction. The electrons' responses are plain r²SCAN's. The spectrum is of independent electrons on a finer mesh, with the empty bands raised by HSE06's shift. Tauc's line is fitted where α is 30,000 to 200,000 per cm, and no gap is given where it ends well below the cells' lowest transitions. The index is at 633 nm, from ε∞ in a finite field, with that spectrum's dispersion.", "check_against_measurements": {"summary": "Against measurements on dense films and bulk glasses of oxides and oxynitrides, this method's mean error, and its root-mean-square error in a change, were: density 1% low and 5% (45 cases); Young's modulus 18% low and 21% (29 cases); index 1% high and 3% (34 cases); dielectric constant κ 3% low and 37% (76 cases); Tauc gap 13% low and 23% (31 cases, and 1 with no value). Over amorphous materials of all sorts, they were 1% high and 2% for 50 bond lengths, and 1% high and 13% for 53 coordination numbers. No formation energy or thermal conductivity was compared.", "properties": {"density": {"bar": "met", "least_change_taken_as_resolved": "12%"}, "Young's modulus": {"bar": "missed, with an error in a change of 21% (23% among films), against a bar of 11% and 64% for predicting no change", "least_change_taken_as_resolved": "26%"}, "refractive index": {"bar": "missed, with an error in a change of 4.1% among films, against a bar of 3.5% and 19% for predicting no change", "least_change_taken_as_resolved": "7%"}, "dielectric constant κ": {"bar": "missed, with an error in a change of 37% (45% among films), against a bar of 15% and 90% for predicting no change", "least_change_taken_as_resolved": "57%"}, "Tauc gap": {"bar": "missed, with an error in a change of 23%, against a bar of 9% and 39% for predicting no change", "least_change_taken_as_resolved": "26%"}, "mean bond length": {"bar": "missed, with an error in a change of 2.7% among films, against a bar of 2% and 22% for predicting no change", "least_change_taken_as_resolved": "4%"}, "mean coordination number": {"bar": "missed, with an error in a change of 13% (15% among films), against a bar of 10% and 69% for predicting no change", "least_change_taken_as_resolved": "17%"}}}, "known_limit": "In the comparison with measurements, five of nine films with much La or Zr had a calculated κ of 1.6 to 1.8 times the measured one, though two of LaLuO₃ had a third too little. So a rise in κ that comes from adding either may not be real.", "density_g_per_cm3": {"mean": 7.716, "standard_error": 0.067, "cells": 6}, "youngs_modulus_gpa": {"mean": 107.806, "standard_error": 3.073, "cells": 6}, "refractive_index": {"mean": 2.28, "standard_error": 0.013, "cells": 4}, "static_dielectric_constant": {"mean": 22.157, "standard_error": 0.828, "cells": 4}, "tauc_gap_ev": {"mean": 3.44, "standard_error": 0.048, "cells": 4}, "mean_coordination": {"mean": 5.824, "standard_error": 0.077, "cells": 6}, "mean_bond_length_angstrom": {"mean": 2.279, "standard_error": 0.01, "cells": 6}, "formation_energy_ev_per_atom": {"mean": -2.918, "standard_error": 0.008, "cells": 6}, "reuss_lower_bound_on_youngs_modulus_gpa": 98.36, "neighbours": {"Hf": {"N": {"number": 2.551, "median_distance_angstrom": 2.109}, "O": {"number": 2.913, "median_distance_angstrom": 2.105}}, "La": {"N": {"number": 1.789, "median_distance_angstrom": 2.559}, "O": {"number": 4.811, "median_distance_angstrom": 2.486}}, "Mg": {"N": {"number": 1.5, "median_distance_angstrom": 2.107}, "O": {"number": 3.045, "median_distance_angstrom": 2.018}}, "N": {"Hf": {"number": 2.592, "median_distance_angstrom": 2.109}, "La": {"number": 1.36, "median_distance_angstrom": 2.559}, "Mg": {"number": 0.264, "median_distance_angstrom": 2.107}}, "O": {"Hf": {"number": 1.602, "median_distance_angstrom": 2.105}, "La": {"number": 1.978, "median_distance_angstrom": 2.486}, "Mg": {"number": 0.29, "median_distance_angstrom": 2.018}}}, "spectrum": {"note": "Near and below the gap it includes the defect states that so fast a quench leaves.", "photon_energy_ev": [2.4, 2.9, 3.4, 3.9, 4.4, 4.9, 5.4, 5.9, 6.4], "epsilon_2": [0.0, 0.0, 0.008, 0.329, 1.329, 2.501, 3.656, 4.405, 4.887]}, "notes_on_the_results": {"remarks": ["HSE06's highest filled and lowest empty levels at Γ, which may be a defect's, lie 3.47, 3.52, 3.48, 3.40 eV apart in the cells. It puts the six levels on each side of the gap 0.83 eV further apart, on average, than r²SCAN does.", "Tauc's line is fitted to the cells' mean r²SCAN spectrum of independent electrons, raised by that much, where α is 30,000 to 200,000 cm⁻¹. α first reaches 10,000 cm⁻¹ at 3.75 eV and 100,000 cm⁻¹ at 4.40 eV.", "The cells' own indices are 2.269, 2.302, 2.246, 2.300, and those cells' mean density is 7.724 g/cm³."]}, "run_times": ["melt and quench on the learned potential PET-MAD-S 1.6 (with VASP's single points, to correct its pressure), 6 runs (98 to 103 atoms): 8,818 to 9,963 s each on 4 vCPUs (AMD EPYC).", "r²SCAN+rVV10 relaxation in VASP, 6 runs (98 to 103 atoms): 581 to 7,663 s each on 16 vCPUs (AMD EPYC, Intel Xeon).", "r²SCAN response to a field in VASP, 4 runs (98 to 103 atoms): 3,011 to 3,981 s each on 16 vCPUs (AMD EPYC).", "r²SCAN+rVV10 force constants in VASP, 4 runs (98 to 103 atoms): 699 to 2,504 s each on 16 vCPUs (AMD EPYC, Intel Xeon).", "r²SCAN+rVV10 elastic constants in VASP, 6 runs (98 to 103 atoms): 1,733 to 3,106 s each on 16 vCPUs (AMD EPYC, Intel Xeon).", "HSE06 levels in VASP, 4 runs (98 to 103 atoms): 375 to 647 s each on 16 vCPUs (AMD EPYC, Intel Xeon).", "r²SCAN optical spectrum in VASP, 4 runs (98 to 103 atoms): 1,042 to 1,491 s each on 16 vCPUs (AMD EPYC, Intel Xeon)."]}